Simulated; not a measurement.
{"formula": "KInGe2Cl8", "space_group": "P-1", "property": "Bader charges", "method": {"name": "r²SCAN+rVV10, with Bader's analysis of the density", "program": "our DFT code", "known_error": "In our tests on over 100 crystals, our DFT code's and VASP's mean charges of an element differed by 0.01 e in the median, and by about 0.3 e at most, in perchlorates, where our DFT code's match a calculation with all the electrons."}, "notes": ["A Bader charge is not an oxidation state: in a salt it's usually smaller, and in an alloy it also counts how the atoms share the space.", "Our own script averages the atoms' charges, and gives any maximum of the density on a bond between two like atoms of a non-metal or metalloid to those atoms.", "The remaining notes are on the crystal's structure and ground state.", "The gap of a halide in r²SCAN+rVV10 is typically 25 to 35% too narrow, by our tests."], "caution": "The crystal's structure or ground state is in some doubt; see the notes after the results.", "structure": {"cell": {"a": 5.875, "b": 7.121, "c": 8.049, "alpha": 90.72, "beta": 102.9, "gamma": 96.45}, "sites": [["K", "1a", 0, 0, 0], ["In", "1b", 0, 0, 0.5], ["Ge", "2i", 0.4723, 0.6219, 0.2591], ["Cl", "2i", 0.212, 0.218, 0.3429], ["Cl", "2i", 0.1442, 0.7088, 0.3748], ["Cl", "2i", 0.2638, 0.6284, -0.0139], ["Cl", "2i", 0.3599, 0.0487, 0.7582]], "relaxed_in": "r²SCAN+rVV10", "starting_structure": "a calculated one from the Alexandria database"}, "values": {"mean_charges_e": {"K": 0.88, "In": 1.73, "Ge": 1.18, "Cl": -0.62}, "mean_basin_volumes_Å3": {"K": 21.3, "In": 13.8, "Ge": 21.0, "Cl": 30.8}}, "ground_state": {"method": "r²SCAN+rVV10", "program": "our DFT code", "energy_above_hull_meV_per_atom": 47, "magnetic_order": "none"}, "notes_on_the_results": {"notes": ["The remaining notes are on the crystal's structure and ground state.", "The crystal's relaxation moved far from the starting structure."]}, "run_times": {"this_property": ["Our DFT code, r²SCAN+rVV10 single point with Bader charges (12 atoms, 144 k-points): 18 s on 16 vCPUs (Intel Xeon)."]}}